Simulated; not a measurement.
{"formula": "Rb2Pa2UTe6", "space_group": "C2/m", "property": "orbital make-up of the electronic states", "method": {"name": "r²SCAN+rVV10, with Löwdin's projections of the states", "program": "our DFT code", "known_error": "In our tests on 61 crystals, our DFT code and VASP agreed within 0.05 eV on a centre and 1 point on a share nine times in ten, but another choice of orbitals often changes a share by 10 to 60% of itself, and typically moves a centre by 0.1 eV, or by 0.3 for an early metal's d and 0.7 for a metal's p."}, "notes": ["Our DFT code projects the states on free atoms' orbitals, made orthogonal by Löwdin's method, and our own script averages over energy, so counts and shares are approximate.", "A shell's centre is the mean energy of the middle 80% of its filled states, over all its element's atoms, and its marks are the means around their 10% and 90% points. Its count includes its share of the bonds, so a formally empty shell has one too.", "Energies are from the Fermi level, and states are counted down to −12 eV, or −17 for Rb 4p, Pa 6d, U 6d, Te 5s and Te 5p. A shell may have gaps between its marks, so its centre is a mean and needn't be a level. Weight in a distant band can pull a mark far out, and the centre too.", "In reality the 5f states of Pa and U are much changed by spin–orbit coupling and by correlation, which are left out, so their figures are only a rough guide.", "Densities of states are of both spins, and are converged to about 5%, except beside narrow peaks and in dips. Those at the Fermi level are averaged over about 0.1 eV, so beside a steep edge they take in its tail.", "The empty d shell of Rb isn't projected on, though those of Ca, Sr and Ba are. So the other atoms' figures take in part of that weight, and can read up to about a fifth higher than they would beside one of those three.", "The rest of the states lies in shells that aren't named, such as most elements' outer s, or in no orbital, as between the atoms. Most metals' empty p shells aren't projected on, so their neighbours' counts and shares take in part of that weight.", "The d shells of Pa and U are wide enough to take in part of the neighbours' states, so their weight in the filled states and at the Fermi level can be too high.", "These states are calculated without spin–orbit coupling, which would split Rb 4p and Te 5p.", "The remaining notes are on the crystal's structure and ground state.", "Few compounds of Pa have been made, so a missing competing phase is likelier than usual.", "A partly filled 5f shell has several states in r²SCAN, and a calculation can end in one that is up to 0.1 eV per atom above the lowest, with another gap and another ranking of the magnetic orders. In our tests, r²SCAN's volumes for metals with moments on uranium, plutonium or americium ran from 6% too small to 15% too large.", "The ground state's moments on protactinium and uranium are the spins alone, without the orbital moments that spin–orbit coupling brings. The real moments on protactinium and uranium, and their order, may be quite different, and in many such metals they vanish.", "DFT can miss strong correlation in the 5f bands of protactinium and uranium, so the real states at the Fermi level may be quite different.", "r²SCAN+rVV10 can give a metal moments that are too large, or that the real one lacks, and can choose the wrong order."], "caution": "The crystal's structure or ground state is in some doubt; see the notes after the results.", "structure": {"cell": {"a": 7.538, "b": 13.448, "c": 9.125, "beta": 107.05}, "sites": [["Rb", "4g", 0, 0.1628, 0], ["Pa", "4h", 0, 0.3292, 0.5], ["U", "2c", 0, 0, 0.5], ["Te", "4i", 0.2758, 0, 0.2971], ["Te", "8j", 0.2403, 0.1662, 0.7094]], "relaxed_in": "r²SCAN+rVV10", "starting_structure": "a calculated one from the Alexandria database"}, "values": {"filled_shells": {"Rb 4p": {"electrons_per_atom": 6.0, "centre_eV": -12.5, "lower_mark_eV": -12.6, "upper_mark_eV": -12.1}, "Pa 6d": {"electrons_per_atom": 2.6, "centre_eV": null, "lower_mark_eV": null, "upper_mark_eV": -1.4}, "Pa 5f": {"electrons_per_atom": 1.8, "centre_eV": -0.94, "lower_mark_eV": -2.9, "upper_mark_eV": -0.2}, "U 6d": {"electrons_per_atom": 2.2, "centre_eV": null, "lower_mark_eV": null, "upper_mark_eV": -1.4}, "U 5f": {"electrons_per_atom": 3.1, "centre_eV": -0.88, "lower_mark_eV": -2.3, "upper_mark_eV": -0.7}, "Te 5s": {"electrons_per_atom": 1.7, "centre_eV": -11.36, "lower_mark_eV": -12.0, "upper_mark_eV": -10.5}, "Te 5p": {"electrons_per_atom": 4.5, "centre_eV": -3.02, "lower_mark_eV": -4.1, "upper_mark_eV": -2.1}}, "states_at_the_fermi_level_per_eV_per_atom": 0.41, "mean_states_per_eV_per_atom_in_ranges_from_the_fermi_level": {"−1.5 to 0 eV": 0.36, "−0.3 to 0 eV": 0.47, "0 to 0.3 eV": 0.55, "0 to 1.5 eV": 1.72}, "shares_at_the_fermi_level_percent": {"Pa 5f": 55, "Pa 6d": 16, "U 6d": 14, "Te 5p": 7, "U 5f": 3, "Te 5s": 1, "the rest": 3}, "states_at_the_fermi_level_per_eV_per_atom_of_its_element": {"Pa 6d": 0.36, "Pa 5f": 1.24, "U 6d": 0.63, "U 5f": 0.15, "Te 5s": 0.005, "Te 5p": 0.051}}, "ground_state": {"method": "r²SCAN+rVV10", "program": "our DFT code", "energy_above_hull_meV_per_atom": 30, "magnetic_order": "ferromagnetic", "kind_of_order_is_decided_in_this_method": false}, "notes_on_the_results": {"notes": ["Part of Pa 6d lies far down, among the s bands, which pull its lower mark down to −10.6 eV, and can pull its centre too, which comes out at −3.94 eV, so neither is given as a value.", "Part of U 6d lies far down, among the s bands, which pull its lower mark down to −10.6 eV, and can pull its centre too, which comes out at −3.86 eV, so neither is given as a value.", "Within 1.5 eV of the Fermi level the density of states, per eV and atom and averaged over about 0.1 eV, is highest (3.73) at +1.40 eV. Unaveraged, it is under 0.002, as in a gap or a very light band, from about −1.58 to −0.88 eV.", "The remaining notes are on the crystal's structure and ground state.", "The magnetic order is undecided, since the lowest states are too close to rank with confidence."]}, "run_times": {"this_property": ["Our DFT code, r²SCAN+rVV10 single point with density of states (11 atoms, 144 k-points, 968-point k-mesh for the density of states, spin-polarised): 7.1 min on 16 vCPUs (Intel Xeon)."]}}